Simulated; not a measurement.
{"formula": "BaTaF7", "space_group": "P2_1/m", "property": "lattice thermal conductivity", "of": {"temperature_K": 300}, "method": {"name": "the phonons' Boltzmann equation with three-phonon, four-phonon and isotope scattering, and wave-like tunnelling between branches, on forces from r²SCAN", "program": "The DFT code, phono3py 4.13 and FourPhonon 1.3, with our own scripts for the force constants", "known_error": "In our test of r²SCAN near 300 K on 7 crystals with such strongly damped phonons, it was typically a factor of 1.4 from the measured value, and mostly too low."}, "notes": ["The crystal is taken as perfectly ordered, and any mixing of its elements on one kind of site, as in a solid solution, would usually lower the conductivity, and greatly if their masses differ widely.", "The conductivity is a mean over directions, for the perfect lattice as it is at 0 K, whether or not that survives to this temperature.", "The force constants were fitted to the forces in 78 randomly displaced supercells, with Born charges found by perturbation theory with r²SCAN.", "The strongest bonds set the cubic forces' share, which says little of a loosely held atom.", "The carriers' medians are weighted by the heat that each mode carries, and that of the free path needn't be the product of the other two. These medians follow whichever modes still carry the heat, so more scattering can raise them.", "Branches are counted from the lowest at each wavevector.", "The phonons' mesh has 441 wavevectors, and a listed mode's share of the heat is that of all its equivalent wavevectors together. The modes nearest Γ also stand for the longer waves that the mesh misses, so their shares, and those of the lowest frequencies, depend on the mesh. The four-phonon rates are sampled at random, so the lifetime and share of a mode that is scattered mostly that way can be far off.", "Tunnelling between branches is in the conductivity, and is left out of the shares of the heat and of the medians.", "An element's sites are numbered in the order in which the structure lists them.", "Wavevectors q are in the reciprocal axes of the conventional cell.", "The values leave out spin–orbit coupling.", "The remaining notes are on the crystal's structure and ground state.", "The gap of a halide in r²SCAN is typically 25 to 35% too narrow, by our tests."], "caution": "Some of these results are doubtful; see the notes after them.", "structure": {"cell": {"a": 4.991, "b": 7.509, "c": 7.006, "beta": 94.13}, "sites": [["Ba", "2e", 0.0342, 0.25, 0.3112], ["Ta", "2e", 0.4571, 0.25, 0.7823], ["F", "2e", 0.1585, 0.25, 0.9423], ["F", "2e", 0.5811, 0.25, 0.5185], ["F", "2e", 0.6251, 0.25, 0.0443], ["F", "4f", 0.1986, 0.0798, 0.6463], ["F", "4f", 0.332, 0.5363, 0.2107]], "relaxed_in": "r²SCAN", "starting_structure": "a guess, made by putting other elements into another crystal's structure, and relaxing or resizing it with learned potentials"}, "values": {"conductivity_W_per_m_K": 0.78, "conductivity_by_axis_W_per_m_K": {"a": 0.71, "b": 0.77, "c": 0.87}, "isotopically_pure_conductivity_W_per_m_K": 0.78, "conductivity_in_100_nm_grains_W_per_m_K": 0.75, "conductivity_by_axis_within_one_100_nm_grain_W_per_m_K": {"a": 0.68, "b": 0.74, "c": 0.83}, "frequency_below_which_heat_is_carried_in_100_nm_grains_cm-1": {"50%": 53, "90%": 475}, "percent_of_heat_by_the_lowest_three_branches_in_100_nm_grains": 50, "lattice_thermal_diffusivity_mm2_per_s": 0.33, "isochoric_heat_capacity_MJ_per_m3_K": 2.38, "heat_carriers": {"median_free_path_nm": 2.3, "median_speed_km_per_s": 1.7, "median_lifetime_ps": 1.4, "percent_of_heat_capacity_that_carries_half_the_heat": 2.0}, "frequency_below_which_heat_is_carried_cm-1": {"50%": 48, "90%": 467}, "percent_of_heat_by_frequency_cm-1": {"0 to 100": 73, "100 to 200": 7, "200 to 300": 6, "300 to 400": 4, "400 to 500": 3, "500 to 600": 7, "over 600": 2}, "percent_of_heat_by_branch": {"1": 21, "2": 22, "3": 10, "4": 5, "5": 5, "6": 2, "7 to 54": 35}, "modes_that_carry_the_most_heat": [{"branch": 2, "at": "q = (1/9, 0, 0)", "equivalent_wavevectors": 2, "frequency_cm-1": 19, "speed_km_per_s": 2.7, "lifetime_ps": 11, "percent_of_heat": 2.4}, {"branch": 2, "at": "q = (0, 0, 1/7)", "equivalent_wavevectors": 2, "frequency_cm-1": 16, "speed_km_per_s": 2.4, "lifetime_ps": 13, "percent_of_heat": 2.1}, {"branch": 2, "at": "q = (1/9, 1/7, 0)", "equivalent_wavevectors": 4, "frequency_cm-1": 22, "speed_km_per_s": 2.5, "lifetime_ps": 6.4, "percent_of_heat": 2.0}, {"branch": 1, "at": "q = (1/9, 1/7, −1/7)", "equivalent_wavevectors": 4, "frequency_cm-1": 20, "speed_km_per_s": 1.9, "lifetime_ps": 10, "percent_of_heat": 1.7}, {"branch": 3, "at": "q = (1/9, 0, 0)", "equivalent_wavevectors": 2, "frequency_cm-1": 23, "speed_km_per_s": 2.9, "lifetime_ps": 6.2, "percent_of_heat": 1.7}, {"branch": 2, "at": "q = (0, 1/7, 1/7)", "equivalent_wavevectors": 4, "frequency_cm-1": 23, "speed_km_per_s": 2.5, "lifetime_ps": 5.7, "percent_of_heat": 1.6}, {"branch": 2, "at": "q = (0, 1/7, 0)", "equivalent_wavevectors": 2, "frequency_cm-1": 14, "speed_km_per_s": 2.2, "lifetime_ps": 12, "percent_of_heat": 1.5}, {"branch": 1, "at": "q = (0, 0, 1/7)", "equivalent_wavevectors": 2, "frequency_cm-1": 12, "speed_km_per_s": 2.0, "lifetime_ps": 13, "percent_of_heat": 1.5}], "heat_capacity_weighted_anharmonic_linewidth_percent_of_frequency": 7.9, "that_linewidth_without_four_phonon_scattering_percent": 3.8, "cubic_forces_at_classical_thermal_displacements_percent_of_harmonic": 16, "four_phonon_percent_of_heat_carrying_phonons_scattering": 35, "tunnelling_percent_of_conductivity": 40}, "ground_state": {"method": "r²SCAN", "program": "dft", "energy_above_hull_meV_per_atom": 7, "magnetic_order": "none"}, "notes_on_the_results": {"notes": ["The conductivity would be 47% higher without four-phonon scattering, and unchanged in the relaxation-time approximation.", "Our own correction for the longest sound waves, which phono3py's mesh samples poorly, gives 7% of the conductivity.", "The grains' walls are taken to scatter every phonon. The conductivity in grains includes 0.31 W/(m K) of tunnelling, which was calculated again with the walls' scattering added to the modes' widths. The values by axis within one grain include tunnelling.", "Tunnelling isn't calculated again for the mean values without four-phonon scattering and with one isotope of each element, but is held at 0.31 W/(m K).", "By the fitted force constants, the lowest optical mode at Γ is 30 cm⁻¹, with 83% of its kinetic energy on F (34% on F5 and 23% on F3) and 11% on Ta; and the lowest mode of the waves that double the cell, at q = (0, 1/2, 0), is 33 cm⁻¹, with 40% of its kinetic energy on Ta, 31% on F and 28% on Ba. Under 40 cm⁻¹ the fit can be off by tens of cm⁻¹, and can hide a weak instability. A mode can be low because its atoms are heavy, so these shares needn't show which atom is held most loosely.", "At 300 K its phonons are strongly damped. Heat then also shifts their frequencies, which is left out, and can change the value by a third or more.", "A separate calculation of its harmonic spectrum, by frozen waves, found no imaginary mode at its own wavevectors.", "The remaining notes are on the crystal's structure and ground state.", "The crystal lies 7 meV per atom above another structure of this formula, one from the Materials Project in space group Pa-3."]}, "run_times": {"this_property": ["Drawing of randomly displaced supercells: 2 s on 4 vCPUs (AMD EPYC).", "r²SCAN single point, 72 runs: from 8 s (72 atoms, 4 k-points) to 20 s (90 atoms, 6 k-points) on 16 vCPUs (AMD EPYC), summing to 14 min.", "r²SCAN single point, 10 runs: from 13 s (54 atoms, 4 k-points) to 21 s (54 atoms, 6 k-points) on 4 vCPUs (AMD EPYC), summing to 2.6 min.", "r²SCAN DFPT permittivity and Born charges with their ground state (18 atoms, 45 k-points, further k-points of its own for the field's response): 13 s on 16 vCPUs (AMD EPYC).", "phono3py and FourPhonon, phonon Boltzmann transport with three-phonon scattering and randomly sampled four-phonon processes, after a fit of force constants to given forces (18 atoms, 441 three-phonon q-points): 7.7 min on 16 vCPUs (AMD EPYC).", "Together these used 6.1 vCPU-hours."]}}